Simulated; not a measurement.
{"formula": "Na2BrF8", "space_group": "C2/m", "property": "band gap", "method": {"name": "HSE06, without phonons or spin–orbit coupling", "program": "dft", "known_error": "We have no test on such magnets, and in our tests on 44 magnetic insulators of 3d metals HSE06 missed the measured gap by 0.7 eV on average."}, "notes": ["The least direct gap is taken within one spin.", "Coordinates of k are in the reciprocal axes of the conventional cell.", "The remaining notes are on the crystal's structure and ground state.", "r²SCAN can choose the wrong magnetic order, or give one to a crystal that really has none."], "caution": "The crystal's structure or ground state is in some doubt; see the notes after the results.", "values": {"band_gap_eV": 3.62, "gap_type": "indirect", "valence_top_at": "zone-boundary point k = (1, 0, 0)", "conduction_bottom_at": "zone-boundary point k = (0, 0, 0.5)", "least_direct_gap_eV": 3.67, "least_direct_gap_at": "zone-boundary point k = (0, 0, 0.5)", "sizes_of_the_largest_moments_within_atomic_spheres_μB": {"F": 0.48}}, "structure": {"cell": {"a": 9.691, "b": 7.3, "c": 4.703, "beta": 112.41}, "sites": [["Na", "4i", 0.3359, 0, 0.6661], ["Br", "2a", 0, 0, 0], ["F", "4i", 0.1226, 0, 0.7777], ["F", "4i", 0.4245, 0, 0.2844], ["F", "8j", 0.1257, 0.1796, 0.2592]], "relaxed_in": "r²SCAN", "starting_structure": "a calculated one from the Alexandria database"}, "ground_state": {"method": "r²SCAN", "program": "dft", "energy_above_hull_meV_per_atom": 35, "band_gap_eV": 2.23, "magnetic_order": "ferromagnetic", "kind_of_order_is_decided_in_this_method": false}, "notes_on_the_results": {"notes": ["Both edges belong to the minority spin.", "The remaining notes are on the crystal's structure and ground state.", "The magnetic order is undecided, since the lowest states are too close to rank with confidence."]}, "run_times": {"this_property": ["HSE06 single point with band energies (11 atoms, 45 k-points, bands at 5 k-points, spin-polarised): 27 s on 16 vCPUs (Intel Xeon)."]}}